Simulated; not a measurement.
{"title": "Selective deposition: binding and first reactions of Si₂Cl₆ [hexachlorodisilane] on bare Cu(111)", "notation": "A star marks what is bound to the surface. SiCl₃ is trichlorosilyl.", "series": [{"series": "Selective deposition: Si₂Cl₆ [hexachlorodisilane] on each surface", "what_changes": "the surface"}, {"series": "Selective deposition: each precursor on bare Cu(111)", "what_changes": "the precursor"}], "method": {"slab": "The slab was cut from the bulk crystal, with 4 atomic layers. The lowest 2 are held at the bulk's places. For this record DFT relaxed all but the 32 held atoms of the slab's 64 (Cu₆₄), in a periodic cell of 10.07 by 10.07 Å at 120° (0.88 nm²) that is 25 Å high.", "dft": "Plane-wave PAW DFT, with a cutoff of 510 eV (around which the plane waves fade out), a 4×4 mesh of k-points shifted from Γ by 0.5 and 0.5 of a step, Gaussian smearing of 0.2 eV and a dipole correction. Each gas is one molecule in a box, at the same cutoff. Structures were converged on r²SCAN+rVV10's own forces, to 0.03 eV/Å unless a doubt says otherwise, by our optimiser, in which a learned potential only chooses the next point. Each energy is then a single point with a search for lower electronic states, magnetic ones included. The values in optB88-vdW, rev-vdW-DF2 and RPBE are such single points on r²SCAN+rVV10's structures, and not those methods' own minima or saddles. RPBE has no dispersion term, so can put a state that dispersion binds, as it does a large adsorbed molecule, far too high.", "search_for_poses": "Poses of the whole molecule were proposed by the learned potential PET-MAD-S 1.6.0 and another learned potential, from 240 starts and by brief heating. DFT relaxed 7 of the lowest. The bound state is the lowest that stayed whole, of those and of the reactions' own starts, and a lower one may exist.", "search_for_reactions": "The sorts of reaction were chosen by rule, from the molecule's groups and the face's sites. Each was searched with the potential PET-MAD (PET-MAD-S 1.6, learned from r²SCAN without spin), with D3(BJ) added, from many docked starts at a few sites of each kind and from the lowest poses, by climbing from half-made bonds and by driving them. DFT followed the likeliest paths of the likeliest sorts, going by their tops and by how firmly their products are held. A product is its own path's, and a lower one may lie at another site. A saddle has a negative curvature in DFT, and was followed down on both sides. No barrier was searched for between the gas, the bound state and a path's own start. A lower path, or another reaction altogether, may exist.", "warnings": "The optimiser's points go through the program's interface for dynamics, which can warn of a trajectory's energy whenever the search jumps to an unrelated structure. A real change of electronic state at a given structure shows against its single point, and is then listed as a doubt.", "states": "All of these are r²SCAN+rVV10's, unless a key names another method. An atom's number is its place in the cell, and a bonded neighbour is any atom within about 1.3 times the sum of the covalent radii, which at a saddle can be a mere contact. Energies count from the surface before the step, with any arriving gas far away. An imaginary wavenumber is from DFT's curvature along a direction that the optimiser's model gave, so its size is a lower limit. Where a molecule has no bound empty level, its LUMO is a state of its box. A d band's centre is taken from 10 eV below the Fermi level to 5 eV above. The dipole is the whole cell's, and is positive where its positive end is on top. Lists of vibrations hold the other atoms still, and so can give a smaller imaginary one. Positions are those of the molecule and the atoms that hold it, with the vacuum along +z."}, "known_errors": ["This method's transition states missed our check against measurements: r²SCAN+rVV10 put 18 of 19, mostly of small molecules on silicon and metals, lower against the gas than experiments do, and was off by 0.38 eV on average (76% of their mean size, or 3.7 decades in a rate at 250 °C), and rev-vdW-DF2 by 0.30 eV (59%). A second check judged r²SCAN+rVV10's mean errors by pass marks that we fixed beforehand. Its measurements are mostly of small molecules, and its desorptions mostly of weakly bound ones, near 200 K. The 55 free-energy barriers to desorption from metals were 22% off, mostly too high, which passes, but is no better than guessing one value for all (rev-vdW-DF2 was 30% off, mostly too low, and misses). Without Au and Ag r²SCAN+rVV10's error is 32%, which would miss. The 31 on bare oxides and graphite were 18% off, which passes (rev-vdW-DF2 was 29% off, and misses). The 20 prefactors of desorption were 1.5 decades off, mostly too high, which only just passes, but is no better than guessing one value for all. The 16 free-energy barriers to a first reaction on metals were 26% off, mostly too low, which misses (rev-vdW-DF2 was 26% off, mostly too low, and misses). The 14 free-energy barriers to a layer's decomposition on metals were 51% off, mostly too high, which misses, and is no better than guessing one value for all (rev-vdW-DF2 was 50% off, and misses). The worst was four times too high, in a perfect layer that left its fragments no free site, and 3 more layers gave no value. The 10 chances that a precursor reacts at a collision were 4.2 decades off, too high in 8, which misses, and is no better than guessing one value for all (rev-vdW-DF2 was 4.0 decades off, too high in 8, and misses). About half of those references are our estimates from the dose that saturates a face, whereas the calculation is for its best site. The 12 chances that H₂ or CH₄ reacts at a collision with a metal were 1.6 decades off, too high in 12, which passes (rev-vdW-DF2 was 1.0 decades off, too high in 10, and passes). The 43 full layers' densities were 27% off, which misses. On metals the outcome was right for 42 of 43 molecules that react on heating, and 18 of 27 that leave whole, which misses. Another 5 of its slowest cases hadn't ended. No rate was checked for a precursor of Mo, Ru or Hf, on a native oxide, or for any precursor on a layer.", "In r²SCAN+rVV10, 39 bound states moved by 0.02 eV on average (1% of the binding), and by 0.2 eV at most. The tops of 34 fastest reactions moved by 0.11 eV (11% of the barrier): four were lower by 0.1 to 0.5 eV, and three were higher, the worst by 0.8 and 1.2 eV. Once a slower reaction's top fell by 0.5 eV, which made it the fastest. Both searches share their potentials and their rules for sites, so they can miss the same path.", "Outside the rates, energies are electronic ones, extrapolated to no smearing, with no zero-point, thermal or entropy terms and no spin–orbit coupling. They hold for this slab and coverage, and the slab's size wasn't varied for this case.", "The face is one ideal slab, without steps, defects or impurities other than any that its description names, and it carries one such molecule in each cell.", "These are calculated steps on ideal slabs, and no forecast of whether or where a film grows, even where the methods agree. A rule that we built on such steps called 22 of 50 published cases of selective deposition rightly (44%), where always saying “no selectivity” gets 25."], "doubts": ["Some of these results are doubtful; see the notes after them."], "binding": {"value": {"quantity": "adsorption energy, which is negative where it binds. With its sign turned it's the barrier to desorption, if none lies in the way of adsorption", "eV": {"r²SCAN+rVV10": -0.68, "optB88-vdW": -0.68, "rev-vdW-DF2": -0.49, "RPBE": 0.62}, "agreement": "The slab's 3 methods with dispersion agree on the sign, and span 0.19 eV, or 28% of r²SCAN+rVV10's value. RPBE, without dispersion, has the opposite sign to r²SCAN+rVV10."}, "relaxed_poses_above_the_lowest_in_r²SCAN+rVV10_eV": "0.00 (it reacted), 0.53 (it reacted), 0.53 (it reacted), 1.70, 1.70, 1.71, 1.76. These are the relaxations' own energies, before any search for a lower magnetic state.", "held_by": "no bond or hydrogen bond, going by distances", "shortest_distances_Å": {"its Cl to the face's Cu": 3.2}, "states": {"the surface alone": {"bonded_neighbours_Å": {"Cu63": "9 Cu at 2.50 to 2.52", "Cu64": "9 Cu at 2.50 to 2.52"}, "bader_charges_e": {"Cu63": -0.03, "Cu64": -0.03}, "work_function_eV": 4.93, "d_band_centres_from_the_fermi_level_eV": {"Cu63": -2.64, "Cu64": -2.64}, "dipole_e_Å": 0.0}, "the free molecule": {"bonded_neighbours_Å": {"Cl66": "Si67 2.03", "Cl69": "Si67 2.03"}, "bader_charges_e": {"Cl66": -0.76, "Cl69": -0.76}, "homo_lumo_gap_eV": {"r²SCAN+rVV10": 6.07}}, "the bound molecule": {"bonded_neighbours_Å": {"Cu63": "9 Cu at 2.50 to 2.52", "Cu64": "9 Cu at 2.50 to 2.52", "Cl66": "Si67 2.04", "Cl69": "Si67 2.04"}, "bader_charges_e": {"Cu63": 0.01, "Cu64": 0.0, "Cl66": -0.77, "Cl69": -0.77, "sum over the atoms from the gas": -0.06}, "work_function_eV": 4.41, "dipole_e_Å": 0.26}}, "vibrations": {"method": "r²SCAN+rVV10, harmonic, with imaginary wavenumbers written as negative", "moving_atoms": "Cl6Si2", "zero_point_energy_less_the_reactants_eV": 0.0, "wavenumbers_per_cm": [604, 600, 579, 575, 570, 444, 339, 234, 207, 204, 174, 168, 133, 119, 118, 82, 78, 35, 31, 29, 25, 12, 11, 6]}, "positions_Å": "Cu63 -0.01 1.46 12.15; Cu64 -1.27 3.64 12.15; Si65 2.20 4.18 16.29; Cl66 0.37 1.22 15.31; Si67 0.15 3.01 16.27; Cl68 -0.44 2.66 18.18; Cl69 -1.29 4.10 15.32; Cl70 1.99 5.98 15.36; Cl71 2.76 4.50 18.22; Cl72 3.65 3.10 15.35"}, "reactions": [{"sort": "scission of its Si–Cl bond", "equation": "Si₂Cl₆ → Si(SiCl₃)Cl₂* + Cl*", "reacting_bonds": {"where_the_path's_search_began": "over one Cu atom", "bonds_to_break": ["Si65–Cl71"], "pairs_that_the_search_drew_together": ["Si65–Cu59", "Cl71–Cu59"]}, "outcome": "One saddle was found on the path. The product has a lower form, which a learned potential found and DFT relaxed, and the way to it wasn't calculated. The reaction energy is that form's.", "values": [{"quantity": "barrier, from the bound molecule to the highest saddle", "eV": {"r²SCAN+rVV10": 0.67, "optB88-vdW": 0.81, "rev-vdW-DF2": 0.75, "RPBE": 1.37}, "agreement": "The slab's 3 methods with dispersion span 0.14 eV, or 21% of r²SCAN+rVV10's value."}, {"quantity": "energy of the highest saddle, from the reactants apart", "eV": {"r²SCAN+rVV10": -0.01, "optB88-vdW": 0.14, "rev-vdW-DF2": 0.26, "RPBE": 1.99}, "agreement": "The slab's 3 methods with dispersion lie on both sides of zero, and span 0.27 eV."}, {"quantity": "reaction energy with all the products on the surface, from the reactants apart", "eV": {"r²SCAN+rVV10": -2.04, "optB88-vdW": -1.52, "rev-vdW-DF2": -1.45, "RPBE": 0.5}, "agreement": "The slab's 3 methods with dispersion agree on the sign, and span 0.59 eV, or 29% of r²SCAN+rVV10's value. RPBE, without dispersion, has the opposite sign to r²SCAN+rVV10."}], "states": [{"state": "the path's start", "is": "a minimum", "energy_eV": -0.66, "lengths_Å": {"Si65–Cl71": 2.04, "Si65–Cu59": 4.28, "Cl71–Cu59": 3.76}, "bonded_neighbours_Å": {"Cu59": "9 Cu at 2.49 to 2.52", "Si65": "Cl70 2.03, Cl71 2.04, Cl72 2.04, Si67 2.36", "Cl71": "Si65 2.04"}, "bader_charges_e": {"Cu59": -0.04, "Si65": 2.27, "Cl71": -0.77, "sum over the atoms from the gas": -0.07}, "work_function_eV": 4.43, "dipole_e_Å": 0.25}, {"state": "the saddle", "is": "a saddle", "energy_eV": -0.01, "lengths_Å": {"Si65–Cl71": 2.15, "Si65–Cu59": 2.93, "Cl71–Cu59": 3.24}, "imaginary_wavenumber_per_cm": 128, "bonded_neighbours_Å": {"Cu59": "9 Cu at 2.50 to 2.57", "Si65": "Cl70 2.09, Cl72 2.14, Cl71 2.15, Si67 2.36", "Cl71": "Si65 2.15, Cu64 2.49"}, "bader_charges_e": {"Cu59": -0.1, "Si65": 1.95, "Cl71": -0.72, "sum over the atoms from the gas": -0.34}, "work_function_eV": 4.8, "dipole_e_Å": 0.07, "other_bonds_since_the_reactants": "Cu55–Cl72 and Cu64–Cl71 formed"}, {"state": "the path's end", "is": "a minimum", "energy_eV": -1.84, "lengths_Å": {"Si65–Cl71": 3.93, "Si65–Cu59": 2.41, "Cl71–Cu59": 3.64}, "bonded_neighbours_Å": {"Cu59": "Si65 2.41, 9 Cu at 2.47 to 2.58", "Si65": "Cl70 2.09, Cl72 2.15, Si67 2.38, Cu59 2.41, Cu60 2.48, Cu55 2.56", "Cl71": "Cu52 2.30, Cu63 2.39, Cu64 2.42"}, "bader_charges_e": {"Cu59": -0.04, "Si65": 1.49, "Cl71": -0.55, "sum over the atoms from the gas": -0.83}, "work_function_eV": 5.08, "dipole_e_Å": -0.06, "other_bonds_since_the_reactants": "Cu52–Cl71, Cu55–Si65, Cu60–Si65, Cu63–Cl71 and Cu64–Cl71 formed"}, {"state": "the settled product", "bonded_neighbours_Å": {"Cu59": "9 Cu at 2.50 to 2.53", "Si65": "Cl72 2.11, Cl70 2.11, Cu55 2.35, Cu51 2.52, Cu56 2.53, Si67 2.36", "Cl71": "Cu52 2.35, Cu64 2.38, Cu49 2.38"}, "bader_charges_e": {"Cu59": 0.05, "Si65": 1.52, "Cl71": -0.54}, "work_function_eV": 5.08, "dipole_e_Å": -0.05}], "vibrations_at_its_top": {"method": "r²SCAN+rVV10, harmonic, with imaginary wavenumbers written as negative", "moving_atoms": "Cl6CuSi2", "zero_point_energy_less_the_reactants_eV": -0.03, "wavenumbers_per_cm": [583, 544, 533, 451, 446, 387, 276, 232, 229, 188, 178, 174, 170, 146, 129, 125, 114, 102, 75, 67, 57, 34, 31, 23, 19, 17, -126]}, "positions_Å": {"the saddle": "Cu55 5.02 1.46 12.18; Cu59 7.53 1.44 12.24; Cu64 8.80 3.64 12.18; Si65 7.10 1.93 15.10; Cl66 7.77 -0.57 17.72; Si67 7.67 -0.28 15.71; Cl68 6.22 -1.55 14.99; Cl69 9.50 -0.84 14.95; Cl70 6.84 2.73 17.01; Cl71 8.74 3.25 14.64; Cl72 5.00 2.02 14.63", "the settled product": "Cu49 5.02 -2.88 12.16; Cu51 2.53 1.45 12.18; Cu52 1.28 3.62 12.17; Cu55 5.01 1.47 12.14; Cu56 3.78 3.63 12.18; Cu59 7.54 1.46 12.16; Cu64 8.78 3.63 12.16; Si65 3.96 2.06 14.16; Cl66 5.44 1.23 17.41; Si67 5.71 1.06 15.40; Cl68 5.90 -0.96 14.98; Cl69 7.56 1.91 14.97; Cl70 3.99 3.97 15.08; Cl71 10.09 4.35 14.02; Cl72 2.33 1.09 15.09"}}, {"sort": "a reaction in which its Si–Cl bond parts", "equation": "Si₂Cl₆ → Si₂Cl₅* + Cl*", "reacting_bonds": {"where_the_path's_search_began": "as in a pose that reacted while it was relaxed", "bonds_to_break": ["Si67–Cl68"], "pairs_that_the_search_drew_together": ["Si67–Cu63", "Cl68–Cu56"], "bonds_free_to_break_or_stay": ["Si65–Cl72"]}, "outcome": "One saddle was found on the path. The product has a lower form, which a learned potential found and DFT relaxed, and the way to it wasn't calculated. The reaction energy is that form's.", "values": [{"quantity": "barrier, from the bound molecule to the highest saddle", "eV": {"r²SCAN+rVV10": 0.67, "optB88-vdW": 0.81, "rev-vdW-DF2": 0.74, "RPBE": 1.36}, "agreement": "The slab's 3 methods with dispersion span 0.14 eV, or 21% of r²SCAN+rVV10's value."}, {"quantity": "energy of the highest saddle, from the reactants apart", "eV": {"r²SCAN+rVV10": -0.01, "optB88-vdW": 0.13, "rev-vdW-DF2": 0.26, "RPBE": 1.98}, "agreement": "The slab's 3 methods with dispersion lie on both sides of zero, and span 0.27 eV."}, {"quantity": "reaction energy with all the products on the surface, from the reactants apart", "eV": {"r²SCAN+rVV10": -1.99, "optB88-vdW": -1.48, "rev-vdW-DF2": -1.4, "RPBE": 0.52}, "agreement": "The slab's 3 methods with dispersion agree on the sign, and span 0.59 eV, or 30% of r²SCAN+rVV10's value. RPBE, without dispersion, has the opposite sign to r²SCAN+rVV10."}], "notes": ["Where two minima follow each other on the path, the saddle between them wasn't located. They can differ in conformation or in bonding."], "states": [{"state": "the saddle", "is": "a saddle", "energy_eV": -0.01, "lengths_Å": {"Si67–Cl68": 2.15, "Si67–Cu63": 3.63, "Cl68–Cu56": 2.5, "Si65–Cl72": 2.05}, "imaginary_wavenumber_per_cm": 131, "bonded_neighbours_Å": {"Cu56": "Cl68 2.50, 9 Cu at 2.52 to 2.53", "Cu63": "9 Cu at 2.51 to 2.54, Cl69 2.52", "Si65": "Cl70 2.03, Cl72 2.05, Cl71 2.06, Si67 2.36", "Si67": "Cl66 2.09, Cl69 2.15, Cl68 2.15, Si65 2.36", "Cl68": "Si67 2.15, Cu56 2.50", "Cl72": "Si65 2.05"}, "bader_charges_e": {"Cu56": 0.09, "Cu63": 0.09, "Si65": 2.19, "Si67": 1.95, "Cl68": -0.72, "Cl72": -0.77, "sum over the atoms from the gas": -0.33}, "work_function_eV": 4.79, "dipole_e_Å": 0.08, "other_bonds_since_the_reactants": "Cu63–Cl69 formed"}, {"state": "the settled product", "bonded_neighbours_Å": {"Cu56": "Cl68 2.36, 9 Cu at 2.47 to 2.61", "Cu63": "Si67 2.35, 9 Cu at 2.48 to 2.55", "Si65": "Cl70 2.04, Cl72 2.08, Cl71 2.08, Si67 2.37", "Si67": "Cl69 2.11, Cl66 2.11, Cu63 2.35, Cu64 2.53, Cu52 2.53, Si65 2.37", "Cl68": "Cu55 2.34, Cu56 2.36, Cu60 2.37", "Cl72": "Si65 2.08"}, "bader_charges_e": {"Cu56": 0.15, "Cu63": -0.08, "Si65": 1.91, "Si67": 1.56, "Cl68": -0.54, "Cl72": -0.76}, "work_function_eV": 5.06, "dipole_e_Å": -0.05}]}], "other_sorts_that_were_searched": [{"sort": "scission of its Si–SiCl₃ bond", "equation": "Si₂Cl₆ → SiCl₃* + SiCl₃*", "outcome": "The potential ranked it behind those above, so DFT didn't follow it."}], "rates": {"about": "Rates are by transition-state theory, from each named method's energies on r²SCAN+rVV10's structures, with a value for each temperature. The spread is the range of the methods' logarithms. rev-vdW-DF2 and optB88-vdW are close kin, so their agreement shows little. Gases are ideal, with their translation, rigid rotation, symmetry number and spin. Calculated vibrations are r²SCAN+rVV10's harmonic ones, of the whole molecule and of the surface's light atoms that it engages. A small imaginary one counts as real, and any under 50 cm⁻¹ is raised to that. Estimated vibrations come from a rule of ours, which turns a gas's rigid motions into soft vibrations and is fitted to calculated ones, so their prefactors are only typical ones. On 919 calculated states, most of them outside that fit, it misses the free energy's thermal part by 12% on average (about 13-fold in a rate at 280 °C), and by far more with bulky ligands, so it's shifted to match a like calculated state where there is one. Every site is taken to cover 0.2 nm², to match the calculated one, to ignore its neighbours and to trap each molecule that strikes it while it's empty. Desorption follows from that by detailed balance. “At once” marks a constant over kT/h, about 10¹³ s⁻¹, where this theory fails and no spread is given. A reaction's rate is how fast an unreacted site is converted for good, if that were its only reaction. A product can fall back until its by-product leaves, or until a further step uses it up, which is assumed to take a second. Only the time that a site spends unreacted is counted, so a rate can exceed that step's. The rate includes the wait for a molecule, so it can't exceed the collisions, and methods that all reach that limit may still differ on the barrier. Tunnelling, other conformers and a weakly bound molecule's free gliding are left out, so the spread isn't the whole error. These are single steps on an ideal face, and not rates of growth.", "celsius": [150, 250, 350, 450], "gas_pressure_Pa": 10, "log10_collisions_with_a_site_per_second": [4.2, 4.1, 4.1, 4.1], "the_whole_molecule": {"vibrations": "calculated", "entropy_of_adsorption_J_per_mol_K_at_250_C_and_1_bar": -173, "desorption": {"log10_prefactor_per_second_at_250_C": 16.9, "arrhenius_activation_energy_eV_at_250_C": {"r²SCAN+rVV10": 0.57, "optB88-vdW": 0.57}, "log10_rate_constant_per_second": {"r²SCAN+rVV10": [10.2, 11.5, 12.4, 13.0], "rev-vdW-DF2": [12.5, "at once", "at once", "at once"], "optB88-vdW": [10.2, 11.5, 12.3, 12.9], "spread": [2.3, null, null, null]}}, "log10_share_of_sites_taken_if_it_did_not_react": {"r²SCAN+rVV10": [-6.0, -7.3, -8.2, -8.9], "rev-vdW-DF2": [-8.3, -9.2, -9.8, -10.2], "optB88-vdW": [-6.0, -7.3, -8.2, -8.9], "spread": [2.3, 1.9, 1.6, 1.3]}}, "reactions": [{"equation": "Si₂Cl₆ → Si(SiCl₃)Cl₂* + Cl*", "vibrations": "calculated and estimated", "over_its_transition_state_from_the_bound_molecule": {"log10_prefactor_per_second_at_250_C": 12.8, "arrhenius_activation_energy_eV_at_250_C": {"r²SCAN+rVV10": 0.66, "rev-vdW-DF2": 0.73, "optB88-vdW": 0.8}, "log10_rate_constant_per_second": {"r²SCAN+rVV10": [5.0, 6.5, 7.5, 8.2], "rev-vdW-DF2": [4.1, 5.7, 6.9, 7.7], "optB88-vdW": [3.3, 5.1, 6.3, 7.2], "spread": [1.7, 1.4, 1.2, 1.0]}}, "log10_reverse_rate_constant_per_second": {"r²SCAN+rVV10": [-11.9, -7.3, -4.1, -1.8], "rev-vdW-DF2": [-8.0, -4.1, -1.5, 0.4], "optB88-vdW": [-7.4, -3.7, -1.1, 0.8], "spread": [4.5, 3.6, 3.0, 2.6]}, "log10_chance_that_a_colliding_molecule_reacts_before_it_leaves": {"r²SCAN+rVV10": [-5.2, -5.0, -4.9, -4.7], "rev-vdW-DF2": [-8.4, -7.6, -7.0, -7.1], "optB88-vdW": [-6.9, -6.4, -6.0, -6.6], "spread": [3.2, 2.6, 2.1, 2.4]}, "log10_rate_per_site_per_second_if_it_were_the_only_reaction": {"r²SCAN+rVV10": [-1.0, -0.9, -0.7, -0.6], "rev-vdW-DF2": [-4.2, -3.4, -2.9, -3.1], "optB88-vdW": [-2.7, -2.2, -1.9, -2.5], "spread": [3.2, 2.5, 2.2, 2.5]}}, {"equation": "Si₂Cl₆ → Si₂Cl₅* + Cl*", "vibrations": "calculated", "over_its_transition_state_from_the_bound_molecule": {"log10_prefactor_per_second_at_250_C": 12.8, "log10_rate_constant_per_second": {"r²SCAN+rVV10": [5.0, 6.5, 7.5, 8.2], "rev-vdW-DF2": [4.1, 5.7, 6.9, 7.7], "optB88-vdW": [3.3, 5.1, 6.3, 7.2], "spread": [1.7, 1.4, 1.2, 1.0]}}, "log10_rate_per_site_per_second_if_it_were_the_only_reaction": {"r²SCAN+rVV10": [-1.0, -0.9, -0.8, -0.7], "rev-vdW-DF2": [-4.2, -3.4, -2.9, -3.3], "optB88-vdW": [-2.7, -2.2, -2.0, -2.8], "spread": [3.2, 2.5, 2.1, 2.6]}}]}, "notes_on_the_results": {"doubts": ["The search for poses also met a reacted state (Si₂Cl₆ → Si₂Cl₄* + Cl* + Cl*) at about -2.4 eV in r²SCAN+rVV10, below the bound molecule and every product on the surface that is given. No path to it is given, so the molecule may be held more firmly than these values and rates suggest."]}, "run_times": ["placing of the adsorbate's starts, by geometry alone: 5 s on 4 vCPUs (AMD EPYC).", "relaxations with a learned potential, and not DFT, 2 runs (72 atoms): 1 to 27 s each on one shared H100.", "anneals by molecular dynamics, and relaxations with a learned potential, and not DFT, 3 runs (72 atoms): 53 to 80 s each on one shared H100.", "search for poses with the learned potential PET-MAD-S 1.6.0 and D3 (72 atoms): 766 s on 16 vCPUs (Intel Xeon).", "r²SCAN+rVV10 relaxation, with the learned potential PET-MAD choosing the steps, 10 runs (64 to 72 atoms): 83 to 1,094 s each on 16 vCPUs (AMD EPYC, Intel Xeon).", "r²SCAN+rVV10 single point, with a search for lower electronic states, 12 runs (64 to 72 atoms): 494 to 2,571 s each on 16 vCPUs (AMD EPYC, Intel Xeon).", "r²SCAN+rVV10 relaxation of a molecule in the DFT code, with the learned potential PET-MAD choosing the steps (8 atoms): 31 s on 8 vCPUs (AMD EPYC).", "r²SCAN+rVV10 single point of a molecule in the DFT code, with a search for lower electronic states (8 atoms): 22 s on 8 vCPUs (AMD EPYC).", "search for the step's paths with the learned potential PET-MAD and D3(BJ), 2 runs (72 atoms): 2,512 to 4,283 s each on 16 vCPUs (AMD EPYC).", "r²SCAN+rVV10 search for saddles and their ends in the DFT code, with the learned potential PET-MAD choosing the steps, 2 runs (72 atoms): 1,343 to 2,022 s each on 32 vCPUs (AMD EPYC, Intel Xeon).", "rev-vdW-DF2 single point, with a search for lower electronic states, 4 runs (64 to 72 atoms): 218 to 556 s each on 16 vCPUs (AMD EPYC, Intel Xeon).", "optB88-vdW single point, with a search for lower electronic states, 4 runs (64 to 72 atoms): 267 to 494 s each on 16 vCPUs (AMD EPYC, Intel Xeon).", "RPBE single point, with a search for lower electronic states, 4 runs (64 to 72 atoms): 198 to 405 s each on 16 vCPUs (AMD EPYC, Intel Xeon).", "rev-vdW-DF2 single point of a molecule in the DFT code, with a search for lower electronic states (8 atoms): 18 s on 8 vCPUs (AMD EPYC).", "optB88-vdW single point of a molecule in the DFT code, with a search for lower electronic states (8 atoms): 20 s on 8 vCPUs (AMD EPYC).", "RPBE single point of a molecule in the DFT code, with a search for lower electronic states (8 atoms): 24 s on 8 vCPUs (Intel Xeon).", "rev-vdW-DF2 single points on 3 structures in the DFT code, with a search for lower electronic states, 2 runs (72 atoms): 969 to 1,484 s each on 16 vCPUs (AMD EPYC, Intel Xeon).", "optB88-vdW single points on 3 structures in the DFT code, with a search for lower electronic states, 2 runs (72 atoms): 1,492 to 1,538 s each on 16 vCPUs (Intel Xeon).", "RPBE single points on 3 structures in the DFT code, with a search for lower electronic states, 2 runs (72 atoms): 1,448 to 2,933 s each on 16 vCPUs (Intel Xeon).", "r²SCAN+rVV10 force constants by finite differences in the DFT code, 6 runs (64 to 72 atoms): 220 to 3,836 s each on 16 vCPUs (AMD EPYC, Intel Xeon).", "r²SCAN+rVV10 force constants by finite differences in the DFT code (8 atoms): 174 s on 8 vCPUs (AMD EPYC)."]}